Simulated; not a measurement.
{"formula": "HfNi4Pd", "space_group": "F-43m", "property": "magnetic moments under pressure", "method": {"name": "r²SCAN, from cells of slightly less and more volume with the shape and atoms relaxed, at 0 K", "program": "dft", "known_error": "In our tests of r²SCAN on three strongly magnetic metals, the net moment's fall with pressure was within 12% of the measured one in two of them, but three times too small in YFe₂, and in 29 crystals whose d ln m/d ln V was 1 or more, another meta-GGA found no magnetic order in half, and typically differed by a factor of two in the rest."}, "notes": ["The values leave out spin–orbit coupling."], "caution": "The crystal's structure or ground state is in some doubt; see the notes after the results.", "structure": {"cell": {"a": 6.709}, "sites": [["Hf", "4a", 0, 0, 0], ["Ni", "16e", 0.6243, 0.6243, 0.6243], ["Pd", "4c", 0.25, 0.25, 0.25]], "relaxed_in": "r²SCAN", "starting_structure": "a calculated one from the Open Quantum Materials Database"}, "values": {"log_moment_slope_with_log_volume": 2.5, "hydrostatic_bulk_modulus_GPa": 208}, "ground_state": {"method": "r²SCAN", "program": "dft", "energy_above_hull_meV_per_atom": 0, "magnetic_order": "ferromagnetic"}, "notes_on_the_results": {"notes": ["With 2% less and more volume (steps of 0.02 in ln V), and the shape and atoms relaxed, in the same magnetic order, the pressure changes by +4.34 and −3.97 GPa, which is a bulk modulus of 208 GPa.", "The integral of the spin density's size, which is 0.30 μB per atom, changes by −5.70% when squeezed and by +4.30% when stretched, so d ln m/d ln V is 2.50. The net moment changes by −0.051 and +0.032 μB per formula unit.", "The remaining notes are on the crystal's structure and ground state.", "DFT often gives a metal weak moments that the real one lacks, so this one's may not be real."]}, "run_times": {"this_property": ["r²SCAN relaxation in a fixed cell, 3 runs (6 atoms, 11×11×11 k-mesh, spin-polarised, 1 step): 11 to 13 s each on 16 vCPUs (AMD EPYC), summing to 35 s."]}}